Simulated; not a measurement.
{"formula": "PbTe", "space_group": "Fm-3m", "property": "core-level binding energy in X-ray photoemission", "of": {"line": "Pb 4f7/2"}, "method": {"name": "HSE06 without the valence electrons' spin–orbit coupling, with a core electron taken out of one atom in a supercell of 32 atoms, and the valence electrons relaxed (ΔSCF)", "program": "dft", "known_error": "In our tests without moments, this calculation in HSE06 put 15 measured lines of elements past Ti too low by 0.4 to 2.8 eV, so only differences between one element's crystals should be set against measurements."}, "notes": ["The hole leaves the supercell charged. The DFT code adds 0.09 eV for its periodic images, with the electrons' permittivity of 23.5 that it gives in r²SCAN.", "Counted from the valence band's top, an energy tells as much of that top as of the atom's charge, and a spectrum that is counted from the Fermi level would lie higher.", "If the valence band's top is mainly of the p states of Te, spin–orbit coupling would raise it, and the energy with it, by tenths of an eV.", "The energies are the calculation's own, with no measured line to set their scale. In the supercell, the DFT code's search for a lower state of the electrons was off. Satellites, vibrations and surfaces are left out.", "The remaining notes are on the crystal's structure and ground state.", "The ground state's two gaps alone don't show whether spin–orbit coupling has inverted the bands.", "Without spin–orbit coupling, the gap in r²SCAN+rVV10 of a compound of Pb, Bi or Po can be far wider than the real one, as it is in PbTe and Bi₂Te₃.", "With spin–orbit coupling a gap in r²SCAN+rVV10 is usually too narrow, unless the bands are inverted, so it needn't be nearer the real one than the gap without."], "values": {"binding_energy_from_the_valence_band_top_eV": 135.78, "counted_from": "the valence band's top"}, "structure": {"cell": {"a": 6.492}, "sites": [["Pb", "4a", 0, 0, 0], ["Te", "4b", 0.5, 0.5, 0.5]], "relaxed_in": "r²SCAN+rVV10", "starting_structure": "a measured one from the Crystallography Open Database"}, "ground_state": {"method": "r²SCAN+rVV10", "program": "dft", "energy_above_hull_meV_per_atom": 0, "magnetic_order": "none"}, "notes_on_the_results": {"notes": ["The same calculation in plain r²SCAN gives 137.06 eV. Part of that difference is the core's own, and alike in all of the element's crystals."]}, "run_times": {"this_property": ["HSE06 single point (2 atoms, 128 k-points): 5 s on 16 vCPUs (AMD EPYC).", "r²SCAN DFPT permittivity and Born charges with their ground state (2 atoms, 8×8×8 k-mesh, 13×13×13 k-mesh for the density and further k-points of its own for the field's response): 43 s on 4 vCPUs (AMD EPYC).", "pydefect, image-charge correction: 2 s on 4 vCPUs (AMD EPYC).", "HSE06 ΔSCF core-level binding energy from a ground state and a spin-polarised core-hole run (32 atoms, 2×2×2 k-mesh): 6.2 min on 32 vCPUs (AMD EPYC).", "r²SCAN+rVV10 single point (2 atoms, 128 k-points): 6 s on 4 vCPUs (AMD EPYC).", "r²SCAN single point (2 atoms, 128 k-points): 4 s on 4 vCPUs (AMD EPYC).", "r²SCAN ΔSCF core-level binding energy from a ground state and a spin-polarised core-hole run (32 atoms, 2×2×2 k-mesh): 31 s on 16 vCPUs (AMD EPYC).", "Together these used 3.5 vCPU-hours."]}}